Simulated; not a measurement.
{"formula": "Bi2Sb2Te3", "space_group": "R-3m", "property": "relaxed structure and formation energy", "method": {"name": "r²SCAN+rVV10", "program": "our DFT code", "known_error": "On layered crystals in our tests, it missed measured formation enthalpies by 0.08 eV per atom and volumes by 1.9% on average. Its competing phases and elements may have used any of our builds. Put on one zero, their energies agreed within 0.13 meV per atom in nine of ten, but about one magnetic run in fifty ended in another state."}, "notes": ["The values with spin–orbit coupling rest on a further run, with no atom moved. All the others leave it out. In our tests on six compounds, our DFT code and VASP differed by 0.01 eV per atom on average in the coupling's effect on the formation energy.", "The hull is built from a list of measured and predicted phases of these elements, in the same method. Most of those were relaxed by a learned potential and then loosely by DFT, which in a few left the potential's cell as it was.", "Without spin–orbit coupling, which lowers free atoms of Tl, Pb, Bi and Po, the cohesive energy is too high.", "A label such as Te1 counts that element's sites, in the structure's order.", "The formation energy is relative to rhombohedral Bi, rhombohedral Sb and trigonal Te.", "Our list of phases has no other structure of this formula, so none was compared.", "The relaxed crystal is itself among the listed phases, one from the Materials Project."], "caution": "Some of these results are doubtful; see the notes after them.", "structure": {"cell": {"a": 4.372, "c": 42.358}, "sites": [["Bi", "6c", 0, 0, 0.1468], ["Sb", "6c", 0, 0, 0.2879], ["Te", "3a", 0, 0, 0], ["Te", "6c", 0, 0, 0.4181]], "relaxed_in": "r²SCAN+rVV10", "before_relaxation": {"source": "a calculated one from the Materials Project", "space_group": "R-3m", "cell": {"a": 4.432, "c": 41.37}, "sites": [["Bi", "6c", 0, 0, 0.146], ["Sb", "6c", 0, 0, 0.2864], ["Te", "3a", 0, 0, 0], ["Te", "6c", 0, 0, 0.4208]]}}, "values": {"formation_energy_eV_per_atom": -0.096, "energy_above_hull_meV_per_atom": 95, "cohesive_energy_eV_per_atom": 2.7, "band_gap_eV": 0.0, "states_at_fermi_level_per_eV_per_atom": null, "unenhanced_sommerfeld_coefficient_mJ_per_K2_per_mol_of_atoms": null, "density_g_per_cm3": 7.42, "volume_Å3_per_atom": 33.39, "magnetic_order": "none", "formation_energy_with_spin_orbit_eV_per_atom": -0.085, "band_gap_with_spin_orbit_eV": 0.0, "states_at_fermi_level_with_spin_orbit_per_eV_per_atom": null, "dimensions_of_bonding": 2, "is_polar": false, "nearest_neighbours_Å": {"Bi–Bi": 3.03, "Sb–Te": 3.03}, "neighbours": {"Bi": "3 Bi at 3.03 Å and 3 Te at 3.64 Å", "Sb": "6 Te (3 at 3.03 and 3 at 3.17 Å) [SbTe₆ octahedron]", "Te1": "6 Sb at 3.17 Å", "Te2": "3 Sb at 3.03 Å and 3 Bi at 3.64 Å"}, "lowest_mixture_of_other_formulas": [{"formula": "Bi2Te3", "space_group": "R-3m", "share_of_atoms": 0.714, "formation_energy_eV_per_atom": -0.268, "structure_is_from": "the Materials Project"}, {"formula": "Sb", "share_of_atoms": 0.286}], "energy_above_that_mixture_meV_per_atom": 95}, "notes_on_the_results": {"notes": ["DFT reaches this structure both by itself and after a learned potential has taken the relaxation's first steps. No distortion of lower symmetry was looked for, except any that an order of spins or orbitals brings, so the crystal may be unstable against one.", "Through its 3 Te, Bi shares edges with 3 Sb, and corners with 6 Bi (Bi–Te–Bi 74°) and 3 Sb. Through its 6 Te, Sb shares edges with 3 Bi and 9 Sb, and corners with 3 Bi and 3 Sb (Sb–Te–Sb 180°).", "The strongest bonds, judged by their lengths, form layers, and the shortest contact between those is Bi–Te at 3.64 Å.", "No moments survive from a start with parallel spins.", "It has no gap, as the valence and conduction bands overlap, by at least 0.13 eV.", "With spin–orbit coupling it has no gap, as the valence and conduction bands overlap by at least 0.10 eV. Without it there is none, as they overlap by at least 0.13 eV. The two overlaps come from different k-points, so a change in them needn't all be the coupling's.", "Its bands, in r²SCAN+rVV10, touch or overlap only slightly, and that functional can close a real gap.", "No value is given for the states at the Fermi level or the Sommerfeld coefficient, since the k-mesh may be too coarse for them."]}, "run_times": {"relaxation_and_ground_state": ["The learned potential PET-MAD, first guess at the structure, which DFT may not use (7 atoms): 12 s on 4 vCPUs (AMD EPYC).", "Our DFT code, r²SCAN+rVV10 single point, 2 runs (7 atoms, 49 k-points, spin-polarised): 7 to 9 s each on 4 vCPUs (AMD EPYC).", "Our DFT code, r²SCAN+rVV10 relaxation, 3 runs (7 atoms): from 12 s (49 k-points, 5 steps) to 18 s (100 k-points, 7 steps) on 4 vCPUs (AMD EPYC), summing to 43 s.", "Our DFT code, r²SCAN+rVV10 relaxation (7 atoms, 196 k-points, 7 steps): 8 s on 16 vCPUs (AMD EPYC).", "Our DFT code, r²SCAN+rVV10 single point with band energies, 4 runs (7 atoms, 98 k-points): from 12 s (bands at 41 k-points) to 15 s (bands at 63 k-points) on 4 vCPUs (AMD EPYC), summing to 53 s.", "Our DFT code, r²SCAN+rVV10 single point with band energies (7 atoms, 98 k-points, bands at 341 k-points): 10 s on 16 vCPUs (AMD EPYC).", "Our DFT code, r²SCAN+rVV10 single point with density of states (7 atoms, 100 k-points, 800-point k-mesh for the density of states): 6 s on 16 vCPUs (AMD EPYC).", "Our DFT code, r²SCAN+rVV10+SOC single point with density of states (7 atoms, 100 k-points, 800-point k-mesh for the density of states): 54 s on 16 vCPUs (AMD EPYC).", "Our DFT code, r²SCAN+rVV10+SOC single point with band energies (7 atoms, 100 k-points, bands at 10 k-points): 7 s on 16 vCPUs (AMD EPYC).", "Together these used 31 vCPU-minutes."]}}